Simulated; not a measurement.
{"formula": "V2FeNi", "space_group": "P4/mmm", "property": "magnetic ground state among collinear orders", "method": {"name": "r²SCAN", "program": "dft", "known_error": "On metals of V to Ni other than oxides and halides in our tests, it told rightly whether a magnet has a net moment or is an antiferromagnet in 82 of 96, made strong magnets' net moments 14% too large on average, and gave moments to 13 of 22 that have no magnetic order. Its competing phases and elements may have used any of our builds. Put on one zero, their energies agreed within 0.13 meV per atom in nine of ten, but about one magnetic run in fifty ended in another state."}, "notes": ["The moments are spins alone, and a site's is that within a sphere whose radius is about 0.4 of its atom's shortest bond.", "The polarisation is averaged over about 0.1 eV.", "Moments that are too large can reverse the polarisation's sign, as they do in iron.", "r²SCAN puts the magnetic metals Cr, Fe and Co too low in energy beside many of their compounds, so one that has been made can seem unstable, most of all where that element is among its competing phases.", "In our tests r²SCAN made most magnetic metals' net moments too large, a few by over half. A weak moment can be several times too large, and even a large one may not be real."], "caution": "Some of these results are doubtful; see the notes after them.", "structure": {"cell": {"a": 2.963, "c": 5.676}, "sites": [["V", "2g", 0, 0, 0.2492], ["Fe", "1c", 0.5, 0.5, 0], ["Ni", "1d", 0.5, 0.5, 0.5]], "relaxed_in": "r²SCAN", "starting_structure": "a calculated one from the Alexandria database"}, "values": {"magnetic_order": "ferrimagnetic", "kind_of_order_is_decided_in_this_method": true, "net_moment_μB_per_formula_unit": 1.81, "magnetisation_T": 0.42, "site_moments_μB": {"V": 1.47, "Fe": -2.25, "Ni": 0.51}, "spin_polarisation_at_fermi_level_percent": 20, "list_of_orders": [{"order": "the ground state's order (spins opposed in all of the Fe–V pairs at 2.51 Å, none of the Fe–Fe pairs at 2.88 Å and all of the Fe–Ni pairs at 2.97 Å)", "energy_meV_per_magnetic_atom": -61}, {"order": "spins opposed in half of the Fe–V pairs at 2.51 Å, none of the Fe–Fe pairs at 2.88 Å and half of the Fe–Ni pairs at 2.97 Å (0.5 to 1.3 μB on V and 0.7 μB on Ni)", "energy_meV_per_magnetic_atom": -37}, {"order": "spins opposed in all of the Fe–V pairs at 2.51 Å and none of the Fe–Fe pairs at 2.88 Å (1.1 μB on V and no moment on Ni)", "energy_meV_per_magnetic_atom": -24}, {"order": "parallel spins (0.4 μB on V and 0.8 μB on Ni)", "energy_meV_per_magnetic_atom": 0}]}, "ground_state": {"method": "r²SCAN", "program": "dft", "energy_above_hull_meV_per_atom": 131}, "notes_on_the_results": {"notes": ["By their coarse meshes of k-points, the list's energies can be several meV off.", "The crystal's relaxation moved far from the starting structure.", "Spins are opposed in all of the Fe–V pairs at 2.53 Å and in none of the Ni–V pairs at 2.53 Å.", "This is the lowest state found from 34 collinear starts. The list's distances and energies, per V or Fe or Ni atom, are from rougher runs with fewer k-points, on one structure from earlier in the search, far from the final one. With the two compared states relaxed and with the full k-points, this state lies 55 meV per V or Fe or Ni atom below parallel spins. The list leaves out further states, from +5.8 up."]}}